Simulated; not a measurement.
{"formula": "C10H10F3NO7", "space_group": "P-1", "property": "refractive index and optical absorption", "method": {"name": "r²SCAN+rVV10 by independent particles, moved to HSE06's gap, without excitons, local fields, phonons or spin–orbit coupling", "program": "dft", "known_error": "In our tests on three crystals of molecules or rare-gas atoms the refractive index was 6 to 9% too high, partly because their relaxed cells are denser than the measured ones."}, "notes": ["Local fields, which are strong in a molecule or a molecular ion, would lower the index most along its bonds, and can halve the birefringence, though they hardly changed a carbonate's.", "The onsets rest on HSE06's gap, which is too narrow in such crystals, and leave out excitons, which lower a real edge and so take back much of that error, or reverse it. In our two tests, that gap lay 0.3 and 0.4 eV above the measured edge of absorption.", "Coordinates of k are in the reciprocal axes of the conventional cell.", "The remaining notes are on the crystal's structure and ground state.", "In a crystal of molecules, the gap in r²SCAN+rVV10 was typically 35 to 45% narrower than by G₀W₀ in our tests."], "values": {"refractive_index_at_long_wavelengths": 1.58, "electronic_permittivity": 2.51, "refractive_index_at_589_nm": 1.6, "refractive_index_at_589_nm_by_polarisation": {"at 29° from b": 1.55, "at 7° from c": 1.6, "at 18° from a": 1.65}, "birefringence_at_long_wavelengths": 0.098, "birefringence_at_589_nm": 0.103, "abbe_number": 60, "onset_of_direct_absorption_at_1_per_μm_eV": 6.33, "onset_above_band_gap_eV": 0.01, "onset_of_direct_absorption_at_10_per_μm_eV": 6.74, "direct_absorption_at_589_nm_per_μm": 0, "efficiency_of_an_ideal_solar_cell_0.5_μm_thick_by_direct_absorption_percent": 0.0}, "structure": {"cell": {"a": 5.011, "b": 7.076, "c": 16.242, "alpha": 99.56, "beta": 96.36, "gamma": 96.09}, "sites": [["C", "2i", 0.0521, 0.2461, 0.1352], ["C", "2i", 0.1167, 0.5572, 0.6174], ["C", "2i", 0.1452, 0.4343, 0.6854], ["C", "2i", 0.1702, 0.551, 0.7735], ["C", "2i", 0.3584, 0.1226, 0.6885], ["C", "2i", 0.3735, 0.3216, 0.57], ["C", "2i", 0.3824, 0.3241, 0.6647], ["C", "2i", 0.405, 0.8073, 0.1707], ["C", "2i", 0.4217, 0.9934, 0.3432], ["C", "2i", 0.4219, 0.7694, 0.0753], ["H", "2i", 0.0364, 0.338, 0.088], ["H", "2i", -0.0437, 0.3348, 0.6756], ["H", "2i", 0.1154, 0.8704, 0.8787], ["H", "2i", 0.246, 0.1917, 0.1389], ["H", "2i", 0.1646, 0.0406, 0.6582], ["H", "2i", 0.1834, 0.1474, 0.803], ["H", "2i", 0.2409, 0.1985, 0.5317], ["H", "2i", 0.2584, 0.2195, 0.3339], ["H", "2i", 0.4318, 0.5905, 0.301], ["H", "2i", 0.4307, 0.6687, 0.4523], ["O", "2i", -0.0129, 0.6917, 0.6142], ["O", "2i", 0.0467, 0.3589, 0.2174], ["O", "2i", 0.1816, 0.7898, 0.1948], ["O", "2i", 0.2571, 0.4956, 0.5561], ["O", "2i", 0.2816, 0.9448, 0.3944], ["O", "2i", 0.3585, 0.5591, 0.8278], ["O", "2i", 0.409, 0.1538, 0.3118], ["N", "2i", 0.3616, 0.1359, 0.7791], ["F", "2i", 0.2883, 0.598, 0.0394], ["F", "2i", 0.3048, 0.9045, 0.0403], ["F", "2i", 0.3227, 0.2235, 0.9424]], "relaxed_in": "r²SCAN+rVV10", "starting_structure": "a measured one from the Crystallography Open Database"}, "ground_state": {"method": "r²SCAN+rVV10", "program": "dft", "energy_above_hull_meV_per_atom": 225, "magnetic_order": "none"}, "notes_on_the_results": {"notes": ["Every transition is moved up by 1.30 eV, which makes the least direct gap 6.33 eV, as in HSE06. That is also its band gap, to within 0.02 eV.", "The transition across r²SCAN+rVV10's least direct gap, at a point near k = (−0.04, 0.06, 0.47), is weak: its Kane energy 2|p|²/m is 0.11 eV, as a mean over polarisations. Several states lie at each end, and the Kane energy is summed over those at one end. The first transition at that point whose mean Kane energy is 1 eV or more lies 0.70 eV higher.", "Some polarisation reaches 1 per μm at 6.33 eV, and at 6.64 eV all of them do, a spread of 0.32 eV. The first polarisation lies at 49° from a and the last at 42° from b, 77° apart.", "Up to 13 eV, the mean ε₂, smoothed by 0.1 eV, has peaks of 1.4 at 7.1 eV, 1.6 at 7.9 eV, 1.6 at 8.3 eV and 1.3 at 10.1 eV.", "The remaining notes are on the crystal's structure and ground state.", "Its volume ends 10% smaller than in the measured structure from which it began. The calculation leaves out thermal and zero-point expansion."]}, "run_times": {"this_property": ["HSE06 single point with band energies (62 atoms, 12 k-points, bands at 8 k-points): 33 s on 16 vCPUs (AMD EPYC).", "r²SCAN+rVV10 single point with independent-particle optics (62 atoms, 36 k-points, 260 bands, k·p interpolation between the k-points): 3.5 min on 16 vCPUs (Intel Xeon).", "r²SCAN+rVV10 single point with independent-particle optics (62 atoms, 36 k-points, 1 k-point for the optics, 97 empty bands): 36 s on 16 vCPUs (AMD EPYC).", "Together these used 74 vCPU-minutes."]}}